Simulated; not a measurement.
{"formula": "Ti4SnC2Te", "space_group": "P-6m2", "property": "relaxed structure and formation energy", "method": {"name": "r²SCAN", "program": "dft", "known_error": "On alloys and other crystals with few anions or none in our tests, it missed measured formation enthalpies by 0.05 eV per atom and volumes by 1.5% on average. Its competing phases and elements may have used any of our builds. Put on one zero, their energies agreed within 0.13 meV per atom in nine of ten, but about one magnetic run in fifty ended in another state."}, "notes": ["A learned potential took the relaxation's first steps, and DFT finished it. No distortion of lower symmetry was looked for, except any that an order of spins or orbitals brings, so the crystal may be unstable against one.", "The values with spin–orbit coupling rest on a further run, with no atom moved. All the others leave it out.", "The hull is built from a list of measured and predicted phases of these elements, in the same method. Most of those were relaxed by a learned potential and then loosely by DFT, which in a few left the potential's cell as it was.", "In our tests the cohesive energies of 22 transition metals missed by 0.4 eV per atom on average, and a compound carries its elements' errors in proportion.", "The states at the Fermi level are averaged over about 0.1 eV.", "A label such as Ti1 counts that element's sites, in the structure's order.", "Our list of phases has no other structure of this formula, so none was compared."], "structure": {"cell": {"a": 3.26, "c": 13.072}, "sites": [["Ti", "2g", 0, 0, 0.3407], ["Ti", "2h", "1/3", "2/3", 0.1764], ["Sn", "1a", 0, 0, 0], ["C", "2i", "2/3", "1/3", 0.258], ["Te", "1d", "1/3", "2/3", 0.5]], "relaxed_in": "r²SCAN", "before_relaxation": {"source": "a calculated one from the Open Quantum Materials Database", "space_group": "P-6m2", "cell": {"a": 3.264, "c": 13.114}, "sites": [["Ti", "2g", 0, 0, 0.3399], ["Ti", "2h", "1/3", "2/3", 0.1762], ["Sn", "1a", 0, 0, 0], ["C", "2i", "2/3", "1/3", 0.2574], ["Te", "1d", "1/3", "2/3", 0.5]]}}, "values": {"formation_energy_eV_per_atom": -0.793, "energy_above_hull_meV_per_atom": 82, "cohesive_energy_eV_per_atom": 5.73, "band_gap_eV": 0.0, "states_at_fermi_level_per_eV_per_atom": 0.47, "unenhanced_sommerfeld_coefficient_mJ_per_K2_per_mol_of_atoms": 1.1, "density_g_per_cm3": 6.37, "volume_Å3_per_atom": 15.04, "magnetic_order": "none", "formation_energy_with_spin_orbit_eV_per_atom": -0.791, "band_gap_with_spin_orbit_eV": 0.0, "states_at_fermi_level_with_spin_orbit_per_eV_per_atom": 0.47, "dimensions_of_bonding": 3, "is_polar": false, "nearest_neighbours_Å": {"Ti–C": 2.16, "Ti–Te": 2.81, "Ti–Sn": 2.98}, "neighbours": {"Ti1": "3 C at 2.17 Å, 3 Te at 2.81 Å and 9 Ti (3 at 2.86 and 6 at 3.26 Å) [TiC₃Te₃ octahedron, angles 71 to 97°]", "Ti2": "3 C at 2.16 Å, 9 Ti (3 at 2.86 and 6 at 3.26 Å) and 3 Sn at 2.98 Å", "Sn": "6 Ti at 2.98 Å and 6 Sn at 3.26 Å [anticuboctahedron]", "C": "6 Ti (3 at 2.16 and 3 at 2.17 Å)", "Te": "6 Ti at 2.81 Å and 6 Te at 3.26 Å"}, "lowest_mixture_of_other_formulas": [{"formula": "Ti3SnC2", "space_group": "P6_3/mmc", "share_of_atoms": 0.75, "formation_energy_eV_per_atom": -0.892, "structure_is_from": "the Materials Project"}, {"formula": "Ti5Te4", "space_group": "I4/m", "share_of_atoms": 0.141, "formation_energy_eV_per_atom": -0.788, "structure_is_from": "the Materials Project"}, {"formula": "Ti3Te4", "space_group": "C2/m", "share_of_atoms": 0.109, "formation_energy_eV_per_atom": -0.864, "structure_is_from": "the Materials Project"}], "energy_above_that_mixture_meV_per_atom": 82}, "notes_on_the_results": {"notes": ["Through its 3 C and 3 Te, Ti1 shares a face with 1 Ti, edges with 9 Ti, and corners with 9 Ti (Ti–C/Te–Ti 141 to 180°). Through its 3 C, Ti2 shares edges with 3 Ti, and corners with 9 Ti (Ti–C–Ti 98 to 180°). That count leaves out Sn.", "The formation energy is relative to ω-Ti (lower in r²SCAN than its usual form), grey Sn, graphite and trigonal Te.", "No lower state came from starting with parallel or opposed spins. The first, coarse run had moments, which died in the relaxation."]}, "run_times": {"relaxation_and_ground_state": ["The learned potential PET-MAD, first guess at the structure, which DFT may not use (8 atoms): 16 s on 4 vCPUs (AMD EPYC).", "r²SCAN single point, 11 runs (8 atoms): from 7 s (432 k-points, light settings) to 17 s (900 k-points) on 4 vCPUs, summing to 2.0 min.", "r²SCAN single point, 2 runs (16 atoms, spin-polarised, light settings): 15 s (216 k-points) and 15 s (288 k-points) on 16 vCPUs (AMD EPYC).", "r²SCAN relaxation, 2 runs (8 atoms, 432 k-points, spin-polarised, 5 steps): 11 to 12 s each on 16 vCPUs (AMD EPYC).", "r²SCAN single point with band energies (8 atoms, 432 k-points, bands at 150 k-points): 26 s on 4 vCPUs (Intel Xeon).", "r²SCAN single point with density of states (8 atoms, 243 k-points, 1,944-point k-mesh for the density of states): 21 s on 4 vCPUs (Intel Xeon).", "r²SCAN+SOC single point with density of states (8 atoms, 243 k-points, 1,944-point k-mesh for the density of states): 17 s on 16 vCPUs (AMD EPYC).", "Together these used 31 vCPU-minutes."]}}